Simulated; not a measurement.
{"formula": "ZnGeAs2", "space_group": "I-42d", "property": "point defect", "of": {"defect": "V on Zn's site"}, "method": {"name": "r²SCAN supercell at one k-point, searched from several starting structures in PBEsol, corrected for its size, and set against HSE06's band edges", "program": "VASP 6.6.1, with our DFT code for the band edges and the permittivity, and pydefect 0.10.1 for the correction", "known_error": "Twenty-nine levels of Ti to Cu, nearly all in tetrahedral semiconductors, were 0.2 eV from measured ones on average, but both in gaps of over 3.5 eV were 0.8 too high; formation energies were 0.5 eV off for Schottky and Frenkel pairs, nearly all in halides, and a like calculation of neutral oxygen vacancies was 0.8 eV off."}, "notes": ["Charges from +3 to −3 were calculated, in a supercell of 48 atoms whose images lie 10.6 Å apart. There, at one k-point, VASP relaxed 33 defect structures with PBEsol, and then, with r²SCAN, the best at each charge that the defect held. A relaxation stops, often at its first step in the second functional, once it is predicted to gain under 4 meV more in the first or 8 meV in the second, and that gain is counted. One that runs out of steps may have up to 50 meV left. The size correction (after Kumagai and Oba) uses a static permittivity of 15.0 to 15.5 by axis.", "Where V has a partly filled d or f shell, its levels are less sure, since r²SCAN misplaces such a shell.", "Only the nearest neighbours are listed, so longer bonds may be left out."], "caution": "Some of these results are doubtful; see the notes after them.", "values": {"host_band_gap_eV": 1.03, "stable_charges": [1, 0], "transition_levels": [{"charges": "+1/0", "above_valence_band_eV": 0.62, "below_conduction_band_eV": 0.41}], "formation_energy_with_fermi_level_at_valence_band_top_eV": {"+1": 0.76, "0": 1.38, "-1": 2.65, "-2": 4.28}, "formation_energy_with_fermi_level_in_mid_gap_eV": 1.28, "growth_for_these_energies": {"favours_the_defect": "most", "chemical_potentials_from_elements_at_0_K_eV": {"V": -1.24, "Zn": -0.72}, "in_equilibrium_with": ["solid GeAs from the Materials Project", "solid VAs from the Materials Project"]}, "unpaired_electrons": {"+1": 2, "0": 3}, "capture_of_a_carrier": {"charge_before": 0, "captures": "hole", "zero_phonon_line_eV": 0.62, "relaxation_energy_eV": 0.16, "mean_phonon_energy_meV": 19, "huang_rhys_factor": 8.8, "classical_barrier_to_nonradiative_capture_eV": 0.31, "emission_peak_if_radiative_eV": 0.45, "emission_width_at_300_K_eV": 0.22}}, "structure": {"cell": {"a": 5.672, "c": 11.203}, "sites": [["Zn", "4a", 0, 0, 0], ["Ge", "4b", 0, 0, 0.5], ["As", "8d", 0.2509, 0.25, 0.125]], "relaxed_in": "r²SCAN", "starting_structure": "a measured one from the Crystallography Open Database"}, "ground_state": {"method": "r²SCAN", "program": "our DFT code", "energy_above_hull_meV_per_atom": 0, "magnetic_order": "none"}, "notes_on_the_results": {"notes": ["Aligned by the mean electrostatic potential, HSE06's valence-band top lies 0.18 eV below r²SCAN's, and its conduction-band bottom 0.24 eV above r²SCAN's, whose gap is 0.61 eV with the supercell's settings. Unless it is said below, a deep level stays put while those edges move, so its depth changes by that edge's shift.", "No negative state was found to be stable in the gap (though the crossing (0/−1) lies only 0.23 eV inside the conduction band).", "At a charge of +1, with two unpaired electrons and 86% of the atoms' spin on one V, it has 4 As at 2.47 Å, where Zn had 4 As at 2.45 Å. At a charge of 0, with three unpaired electrons and 86% of the atoms' spin on one V, it has 4 As at 2.47 to 2.49 Å, where Zn had 4 As at 2.45 Å.", "At a charge of 0 the defect can capture a hole from the valence-band top, which frees 0.62 eV. The atoms then move, by 3.0 amu^½ Å in mass-weighted distance, and give 0.16 eV to phonons, so the emission peaks at 0.45 eV. Of that relaxation, 0.03 eV is the correction for the cell's size, mostly for the ions' polarisation beyond it. The motion and its forces are only those within the cell. By the forces that set off that motion, the phonons' mean energy is 19 meV, and so the Huang–Rhys factor is 8.8. That makes the band 0.13 eV wide at half its height in the cold, and 0.22 eV at 300 K. The two states' parabolas cross 0.31 eV up, which is the classical barrier to capture without light. Any error in HSE06's gap passes into these energies. Stiff modes rule the phonons' mean energy, so the Huang–Rhys factor is a lower bound. This isn't the light of a transition within V's own d or f shells, which wasn't calculated. In our tests in GaN, this method's emission peaks were 0.15 to 0.9 eV too low.", "With the Fermi level at the valence-band top, the formation energy is 2.54 eV at a charge of +3 and 6.73 eV at −3. By these runs those charges are never stable, and in a larger cell the defect may not keep them.", "The remaining notes are on the crystal's structure and ground state.", "Only estimates put some other structures of this formula higher, so one may still be lower. They rest partly on a stored DFT result in our DFT code's r²SCAN+rVV10, shifted by a fit to the scale of our DFT code's r²SCAN, and partly on a structure that a learned potential relaxed, and DFT didn't.", "At its size, the gap in r²SCAN is typically 20 to 40% too narrow, by our tests, and can be under half the real one."]}, "run_times": {"this_property": ["Our DFT code, r²SCAN single point (8 atoms, 75 k-points): 9 s on 4 vCPUs (AMD EPYC).", "Our DFT code, HSE06 single point with band energies (8 atoms, 75 k-points, bands at 2 k-points): 41 s on 16 vCPUs (AMD EPYC).", "Our DFT code, r²SCAN single point with band energies (8 atoms, 5×5×5 k-mesh, bands at 4 k-points): 22 s on 4 vCPUs (AMD EPYC).", "Our DFT code, r²SCAN DFPT Γ-point phonons, permittivity and Born charges with their ground state (8 atoms, 200 k-points, 4,320-point k-mesh for the field's response in a reduced basis): 29 min on 32 vCPUs (Intel Xeon).", "pydefect, finite-size charge corrections, 39 runs: 2 to 3 s each on 4 vCPUs (AMD EPYC), summing to 94 s.", "Its runs, timed or not, include those on the perfect crystal, and any on an element, but not those behind its hull of competing phases."]}}